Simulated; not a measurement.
{"formula": "Ba4Mg6F19", "space_group": "I23", "property": "Bader charges", "method": {"name": "r²SCAN, with Bader's analysis of the density", "program": "our DFT code", "known_error": "In our tests on over 100 crystals, our DFT code's and VASP's mean charges of an element differed by 0.01 e in the median, and by about 0.3 e at most, in perchlorates, where our DFT code's match a calculation with all the electrons."}, "notes": ["Sites are numbered by element in the order of the structure's list, and are given only where an element's atoms differ by 0.05 e or more.", "A Bader charge is not an oxidation state: in a salt it's usually smaller, and in an alloy it also counts how the atoms share the space.", "Our own script averages the atoms' charges, and gives any maximum of the density on a bond between two like atoms of a non-metal or metalloid to those atoms.", "Electrons between the atoms, as in an electride, count as an atom's unless the density has a maximum there."], "caution": "The crystal's structure or ground state is in some doubt; see the notes after the results.", "structure": {"cell": {"a": 9.458}, "sites": [["Ba", "8c", 0.1666, 0.1666, 0.1666], ["Mg", "12e", 0.1577, 0.5, 0], ["F", "2a", 0, 0, 0], ["F", "12d", 0.3575, 0, 0], ["F", "24f", 0.0255, 0.2922, 0.6578]], "relaxed_in": "r²SCAN", "starting_structure": "a calculated one from the Alexandria database"}, "values": {"mean_charges_e": {"Ba": 1.68, "Mg": 1.79, "F": -0.92}, "charges_of_unlike_sites_e": {"F1": -0.97, "F2": -0.92, "F3": -0.91}, "mean_basin_volumes_Å3": {"Ba": 25.9, "Mg": 4.4, "F": 15.4}}, "ground_state": {"method": "r²SCAN", "program": "our DFT code", "energy_above_hull_meV_per_atom": 56, "magnetic_order": "none"}, "notes_on_the_results": {"notes": ["The remaining notes are on the crystal's structure and ground state.", "The ground state's Fermi level lies about 0.8 eV above a gap of about 7.6 eV, with 1 electron between them for every 29 atoms.", "In our runs, under 1% of the halogen-rich crystals that began from a measured structure were metals without moments. So the real crystal may distort, split its valences or take moments, and have a gap, though HSE06 seldom opened one in such a metal's own structure."]}, "run_times": {"this_property": ["Our DFT code, r²SCAN single point with Bader charges (29 atoms, 6×6×6 k-mesh): 17 s on 16 vCPUs (AMD EPYC)."]}}